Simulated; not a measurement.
{"formula": "K2ZnSi2O6", "space_group": "C222_1", "property": "Seebeck coefficient against doping and temperature", "of": {"carriers": "holes"}, "method": {"name": "Boltzmann equation at a constant relaxation time, on HSE06's bands with spin–orbit coupling, as our own script fitted them to its levels and r²SCAN's", "program": "The DFT code and BoltzTraP2 26.3.1", "known_error": "In our only tests with gaps over 1 eV in r²SCAN, on three oxides and TiCoSb, whose gaps reach 2.2 eV, it fell short of all 14 measured coefficients, typically by a third. Our checks add no k-points between the lines that a note describes, so a value can occasionally be off by several times what they show, above all where many bands cross near an edge, as in a supercell."}, "notes": ["Each mass is that of one parabolic band with as many holes and the same conductivity or Seebeck coefficient.", "The values without an axis are for grains of all orientations side by side.", "While one sign of carrier conducts, the coefficient depends on how the relaxation time changes with energy, and not on its length. The second set of values has scattering in proportion to the density of states, which in doped crystals missed measurements by more, nearly always falling short, and sometimes had the wrong sign.", "Doping only moves the Fermi level in the static crystal's bands, which is crude at 10²¹ per cm³. Phonon drag and polarons are left out, and whether the crystal can be so doped or so heated isn't calculated.", "The remaining notes are on the crystal's structure and ground state.", "The gap in r²SCAN is typically 20 to 30% too narrow, by our tests."], "caution": "Some of these results are doubtful; see the notes after them.", "structure": {"cell": {"a": 6.297, "b": 9.543, "c": 10.438}, "sites": [["K", "8c", 0.1089, 0.1736, 0.4248], ["Zn", "4b", 0, 0.8057, 0.25], ["Si", "8c", 0.1528, 0.4835, 0.637], ["O", "4a", 0.4844, 0, 0], ["O", "4b", 0, 0.451, 0.25], ["O", "8c", 0.1385, 0.0794, 0.8765], ["O", "8c", 0.2006, 0.3208, 0.6644]], "relaxed_in": "r²SCAN", "starting_structure": "a measured one from the Crystallography Open Database"}, "values": {"net_doping_per_cm3": [1e+18, 1e+19, 1e+20, 1e+21], "seebeck_coefficient_microvolt_per_K": {"300 K": [746, 548, 351, 165], "600 K": [822, 624, 426, 230], "900 K": [860, 661, 463, 265]}, "seebeck_coefficient_with_scattering_by_density_of_states_microvolt_per_K": {"300 K": [663, 465, 270, 97], "600 K": [773, 574, 377, 186], "900 K": [831, 633, 435, 241]}, "seebeck_coefficient_by_axis_microvolt_per_K": {"a": {"300 K": [717, 519, 323, 141], "600 K": [804, 606, 408, 213], "900 K": [845, 647, 448, 251]}, "b": {"300 K": [740, 542, 345, 159], "600 K": [813, 614, 416, 219], "900 K": [849, 651, 452, 254]}, "c": {"300 K": [756, 558, 361, 173], "600 K": [830, 632, 434, 237], "900 K": [866, 668, 469, 272]}}, "conductivity_over_relaxation_time_1e18_per_ohm_m_s": {"300 K": [0.0045, 0.045, 0.44, 3.7], "600 K": [0.0026, 0.026, 0.25, 2.3], "900 K": [0.0019, 0.018, 0.18, 1.7]}, "conductivity_over_relaxation_time_by_axis_1e18_per_ohm_m_s": {"a": {"300 K": [0.0019, 0.019, 0.18, 1.4], "600 K": [0.00089, 0.0089, 0.088, 0.78], "900 K": [0.0006, 0.006, 0.059, 0.55]}, "b": {"300 K": [0.0039, 0.039, 0.38, 3.2], "600 K": [0.0021, 0.021, 0.21, 1.9], "900 K": [0.0014, 0.014, 0.14, 1.4]}, "c": {"300 K": [0.0077, 0.077, 0.76, 6.7], "600 K": [0.0047, 0.047, 0.47, 4.3], "900 K": [0.0035, 0.035, 0.35, 3.3]}}, "fermi_level_below_the_valence_band_top_eV": {"300 K": [-0.16, -0.1, -0.04, 0.03], "600 K": [-0.39, -0.27, -0.15, -0.03], "900 K": [-0.64, -0.46, -0.28, -0.1]}, "conductivity_mass_in_electron_masses": {"300 K": [6.3, 6.3, 6.4, 7.6], "600 K": [11, 11, 11, 12], "900 K": [15, 15, 15, 16]}, "seebeck_mass_in_electron_masses": {"300 K": [7.1, 7.1, 7.1, 7.0], "600 K": [6.4, 6.4, 6.4, 6.2], "900 K": [5.7, 5.7, 5.7, 5.5]}, "highest_power_factor_over_relaxation_time_1e10_W_per_m_K2_s": {"300 K": 10, "600 K": 12, "900 K": 12}, "doping_at_that_power_factor_per_cm3": {"300 K": 8e+20, "600 K": 1e+21, "900 K": 1e+21}, "seebeck_coefficient_at_that_power_factor_microvolt_per_K": {"300 K": 180, "600 K": 230, "900 K": 265}, "gap_of_these_bands_eV": 5.9}, "ground_state": {"method": "r²SCAN", "program": "dft", "energy_above_hull_meV_per_atom": 0, "magnetic_order": "none"}, "notes_on_the_results": {"notes": ["The holes are so heavy that they may hop rather than move in bands, which the calculation assumes.", "The bands are r²SCAN's, corrected by a fit to HSE06's own levels at 37 k-points. Near the edges the fit misses a point that is left out of it by about 4 meV, on average.", "The bands have a gap of 5.90 eV, against a gap of 4.69 eV in r²SCAN with spin–orbit coupling.", "Within 0.3 eV of their top, the valence bands have maxima at the zone-boundary point k = (0, 1, 0) (one valley), at Γ (one valley, 0.01 eV lower), at Γ (one valley, 0.04 eV lower), at the zone-boundary point k = (0, 1, 0.5) (one valley, 0.10 eV lower) and further off at other points. Here k is in the reciprocal axes of the conventional cell. Valleys with a barrier of under 15 meV between them count as one. Where two bands cross, the interpolation can make the crossing look like a valley.", "The sums count the calculated bands' states within 1.2 eV of the band edges, with BoltzTraP2's limit on the Fermi function's argument (fd._FD_XMAX) set to 60. For the second set, our script finds the mean squared velocity at each energy in bins of 0.005 meV, on up to eight randomly shifted k-meshes.", "BoltzTraP2 interpolated the bands from 268 k-points that symmetry leaves distinct, and misses further points near the edges by about 1 meV. The crystal's lattice planes lie up to 10.4 Å apart, so each k-point near a band edge was put on a line of 12 across the zone, at right angles to those planes. As a check, the sums were repeated with lines of half as many, and with a Fourier series that is smoother from one line to the next, each time with other random shifts. That changes the given tables of Seebeck coefficients and conductivities by 4% or less, with a coefficient's size taken as at least 86 μV/K and at most 500.", "The highest power factor is sought among the dopings of 10¹⁷ to 10²¹ per cm³ that give the coefficient the carriers' own sign, and leave the Fermi level within 0.5 eV of the gap. At 600 and 900 K it is still rising at one of those limits."]}, "run_times": {"this_property": ["r²SCAN+SOC single point with band energies, 5 runs (22 atoms, 32 k-points): from 32 s (bands at 4 k-points) to 1.8 min (bands at 64 k-points) on 16 vCPUs (Intel Xeon), summing to 4.6 min.", "Gaussian-process model of a hybrid's correction to the bands, 3 runs: 1 s each on 4 vCPUs (AMD EPYC), summing to 3 s.", "HSE06+SOC single point with band energies, 3 runs (22 atoms, 16 k-points, light settings): from 86 s (bands at 12 k-points) to 3.8 min (bands at 9 k-points) on 32 vCPUs, summing to 8.1 min.", "r²SCAN+SOC single point with band energies, 2 runs (22 atoms, 32 k-points): 2.3 min (bands at 91 k-points) and 3.0 min (bands at 90 k-points) on 16 vCPUs (Intel Xeon).", "BoltzTraP2, band interpolation and Boltzmann transport, 3 runs (22 atoms, 28 bands): from 41 s to 49 s (both of those: 268 irreducible k-points) on 4 vCPUs (AMD EPYC), summing to 2.3 min.", "BoltzTraP2, band interpolation and search for valleys (22 atoms, 28 bands, 93 irreducible k-points): 4 s on 4 vCPUs (AMD EPYC).", "Together these used 7.1 vCPU-hours."]}}